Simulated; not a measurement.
{"formula": "CaScPt2", "space_group": "P4/mmm", "property": "optical response and colour of a metal", "method": {"name": "r²SCAN", "program": "dft", "known_error": "In our tests on 21 metals, its reflectance near 633 nm missed the measured one by 4 percentage points in the median, but by 19 to 28 in copper, TiN and AuAl₂, and in an earlier test by 38 in VN."}, "notes": ["The spectrum is that of independent particles, without local fields or spin–orbit coupling. The free electrons' damping isn't calculated, but taken as 0.1 eV. The transitions between bands are smeared by 0.1 eV, and their lifetimes, which would smooth peaks and dips, are left out.", "A reflectance is a flat surface's at normal incidence, and the colour is that of its mirror reflection in daylight. They and ε are means over polarisations. The film is free-standing and has that mean ε, and the sunlight is AM1.5G. The sphere is far smaller than the wavelength, and a value for a range is a mean over photon energy.", "The lowest plasmon is taken as the first energy at which ε₁ rises through zero with an ε₂ under 2, or under 5 if that zero is sharp. The strongest peak of energy loss can lie far higher. Over 8 eV ε₁ often grazes zero, so the plasmon can be many eV wide, and another zero could have counted. Its energy hasn't been tested against measurement."], "structure": {"cell": {"a": 3.325, "c": 6.985}, "sites": [["Ca", "1a", 0, 0, 0], ["Sc", "1b", 0, 0, 0.5], ["Pt", "2h", 0.5, 0.5, 0.284]], "relaxed_in": "r²SCAN", "starting_structure": "a calculated one from the Alexandria database"}, "values": {"unscreened_plasma_energy_of_free_electrons_eV": 6.28, "polarisation_of_plasmon_and_onset": "none, as they are those of the mean ε", "lowest_plasmon_eV": 11.07, "interband_onset_eV": null, "reflectance_percent": {"450 nm": 47, "550 nm": 60, "633 nm": 70, "650 nm": 71}, "permittivity_at_633_nm": {"ε1": -10, "ε2": 9.2}, "interband_ε2": {"0.5 eV": 37, "0.75 eV": 26, "1 eV": 27, "1.25 eV": 26, "1.5 eV": 16, "2 eV": 8.3, "3 eV": 4.4, "5 eV": 12}, "plasmonic_quality_−ε1/ε2_at_633_nm": 1.1, "colour_CIELAB": {"L*": 83, "a*": 1, "b*": 15, "C*": 15}, "sunlight_absorbed_by_an_opaque_piece_percent": 33, "daylight_through_a_10_nm_film_percent": 44, "width_of_hyperbolic_range_eV": 0.0, "absorption_of_a_small_sphere_in_water_um2_per_um3": {"400 to 700 nm": 35, "700 to 1350 nm": 4.5}, "mean_interband_ε2_from_800_to_2500_nm": 27}, "ground_state": {"method": "r²SCAN", "program": "dft", "energy_above_hull_meV_per_atom": 0, "magnetic_order": "none"}, "notes_on_the_results": {"notes": ["The mean ε₁ first rises through zero at 3.05 eV, but with an ε₂ of 4.5 that is too damped to count as a plasmon. With such a loss a zero counts only if its width is under a fifth of its energy, and this one's width is 1.10 eV. The lowest zero that is sharp, or has little loss, is the plasmon at 11.07 eV.", "Up to 8 eV, the mean ε₂ of the transitions between bands has a local peak of 12 at 5.1 eV. It is already over 1 at 0.3 eV, the lowest energy that is looked at, so no onset is given. A clear window, in which it stays under 1 just above the plasmon, is looked for only where the plasmon lies under 5 eV.", "At 633 nm, by axis, ε is −12 + 8.2i across c and −6.9 + 11i along c. Depending on the polarisation, it reflects 75% across c and 60% along c, a contrast of 15 points.", "Between 0.5 and 5 eV, a small sphere of it in water absorbs with its most prominent peak at 2.85 eV, where its cross-section for each volume is 58 μm² per μm³ and ε is −2.2 + 4.1i for the polarisation that absorbs most. The sphere's plasmon needs ε₁ near −3.5 and a small ε₂.", "From 5.04 eV to 5.33 eV, ε₁ is negative for one polarisation and positive for another, and that is the widest of several such stretches. But to count as hyperbolic it has to be larger in size than ε₂ in both, and no such range is 0.05 eV wide. Within that stretch it comes nearest at 5.22 eV, where ε is −1.8 + 10i across c and 2.5 + 14i along c."]}, "run_times": {"this_property": ["r²SCAN single point with independent-particle optics (4 atoms, 810 k-points, 44 empty bands, k·p interpolation between the k-points): 9.4 min on 4 vCPUs (AMD EPYC)."]}}